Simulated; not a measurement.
{"material": "amorphous SiO₂/largely crystalline HfO₂ with an oxide layer of 50% Al and 50% Ca", "family": "dipole layers between amorphous silica and largely crystalline hafnia", "design": {"dopant": "Ca", "codopant": "Al", "share": 50}, "added_cations_1e14_per_cm2": {"Al": 3.63, "Ca": 3.63}, "method": "Learned potentials made this structure. NEP89 quenched the two films, and PET-MAD relaxed them, and then, with every mass set to 25 u, melted the middle of the stack at 5000 K, held it at 3200 K for 4.5 ps, cooled it to 1400 K in 9 ps and then to 100 K, and relaxed it. r²SCAN at 500 eV (PAW, Γ point, dipole correction) then relaxed it for up to 12 steps, towards 0.12 eV/Å. Atoms tagged 0 stayed where the potentials put them, and those tagged 2 moved as one body. The undoped stacks' and crystalline oxides' values were calculated beforehand in the DFT code, with the same PAW files. A threshold shift is the vacuum step of a blank, which is the same stack with a layer of HfO₂, less this stack's.", "check_against_measurements": "This method missed its check: for six elements, differences between mean shifts were 0.32 V off, where 0.25 was allowed and predicting no change gives 0.44. That supports a large change's direction, and not its size. The other quantities are unchecked. Measured with Al alone, in other stacks: +40 mV for each 10¹⁴/cm² (Suarez-Segovia et al., IEEE Electron Device Letters), and +0.12 V for 0.56 nm of its oxide (Zheng et al., IEEE Transactions on Electron Devices, 2022). No measured shift was compared for Ca.", "limits": "There is no silicon channel, gate metal or fixed charge, and the layer was put at the interface by hand. The potentials have no explicit long-range electrostatics. PET-MAD's energies favour large dipoles more than r²SCAN's do, so it probably exaggerates differences between layers. The slab's free faces can set its gap. The melt's height is fixed by an assumed volume for each oxide, which the added thickness mostly repeats.", "note": "This is one small glass. Its step scatters from glass to glass by 0.6 to 1.2 V, depending on the layer, so only the mean of many is a prediction. A state's shares are as the DFT code divides it among the atoms, and another division would give other shares.", "zero_of_the_shifts": "The blank only adds HfO₂ to HfO₂, which should shift nothing, yet its vacuum step lies 0.26 ± 0.05 V from that of the stack with no layer, for an unknown cause. So the zero of these shifts is unsure by about that much, and those from the blank were mostly more negative than the measured ones.", "threshold_shift_of_all_cells_V": {"mean": -0.407, "standard_error": 0.08, "cells": 128, "mean_from_the_stack_with_no_layer": -0.143}, "r2SCAN": {"vacuum_step_hafnia_less_silica_eV": -1.454, "slab_gap_eV": 4.387, "highest_filled_state_shares": {"Si": 0.02, "O": 0.95, "Hf": 0.01, "Al": 0.01, "Ca": 0.0}, "lowest_empty_state_shares": {"Si": 0.0, "O": 0.4, "Hf": 0.6, "Al": 0.0, "Ca": 0.0}, "threshold_shift_V": -0.387, "largest_force_left_eV_per_angstrom": 0.08, "dopants": {"Al": {"effective_coordination_number": 4.42, "oxygen_bond_angstrom": 1.824, "share_of_its_oxygens_on_Si": 0.28, "share_of_its_oxygens_on_Hf": 0.72}, "Ca": {"effective_coordination_number": 4.94, "oxygen_bond_angstrom": 2.322, "share_of_its_oxygens_on_Si": 0.4, "share_of_its_oxygens_on_Hf": 0.7}}, "Si_O_Si_bridges": 45, "oxygens_on_one_Si": 7, "O_O_bonds": 0}, "structure_from_the_learned_potentials": {"cell_angstrom": [10.5, 10.5, 29.0], "elements": "Si O O O O Si Si O O O Si O Si O O Si Si O Si Si O O O O O O O Si O O Si O O O O O O O Si O Si Si O O Si O Si O O O O Si O O O O Si O O O Si O O Si O O Si O O Si Si Si O O O O Hf O O Hf Hf O O O O O Hf O O O O O Hf O O O Hf O O O O O O Hf O O Hf Hf Hf O O O O O Hf O O Hf Hf Hf O O Hf O O Hf O O O O Hf Hf O O Hf O Hf O Hf Hf O Hf Hf O Al O Ca O O O Ca Al O O Ca Ca O O O Al O Al", "tags": "111110100100100011010101010011010011110010011010100100100001111001011011112111211211121112121122212211112122121221111112222221212122112222122222111111111111111111", "positions_angstrom": [[7.384, 3.518, 12.708], [9.058, 7.899, 13.096], [3.009, 8.491, 11.281], [9.033, 10.354, 12.585], [6.101, 3.727, 13.666], [1.683, 9.349, 6.209], [9.139, 6.958, 9.922], [3.358, 4.165, 8.805], [4.925, 0.256, 5.967], [8.9, 8.521, 10.52], [9.61, 0.079, 6.394], [5.833, 0.377, 8.434], [3.682, 1.502, 11.759], [0.012, 7.313, 9.086], [5.95, 8.423, 5.638], [5.747, 9.278, 8.704], [8.053, 2.014, 10.306], [0.12, 1.527, 13.671], [7.364, 8.308, 6.482], [6.221, 10.179, 11.326], [2.105, 6.207, 8.053], [8.296, 4.792, 13.113], [8.967, 1.576, 6.216], [8.115, 2.164, 13.356], [4.511, 8.769, 7.758], [5.67, 9.061, 10.267], [7.072, 8.589, 8.065], [4.584, 9.181, 6.164], [9.492, 1.974, 11.117], [2.495, 0.397, 12.184], [1.116, 0.447, 8.514], [5.043, 0.649, 11.753], [8.209, 4.13, 6.906], [3.106, 8.949, 5.486], [0.408, 6.047, 12.923], [2.915, 6.073, 12.538], [7.36, 0.591, 10.631], [6.702, 9.32, 12.589], [8.014, 2.541, 7.138], [8.266, 6.064, 8.806], [9.501, 8.958, 11.959], [0.682, 6.831, 7.681], [0.907, 7.991, 6.603], [0.64, 9.052, 12.124], [5.809, 8.234, 13.452], [1.533, 2.036, 8.499], [9.414, 1.408, 12.652], [8.243, 2.182, 8.71], [1.579, 5.132, 10.554], [2.145, 10.183, 7.521], [6.48, 2.259, 6.73], [1.906, 9.647, 11.307], [10.131, 0.107, 7.951], [10.202, 5.732, 7.025], [3.832, 2.586, 12.893], [7.892, 6.78, 6.312], [8.597, 5.654, 7.256], [3.987, 2.076, 7.539], [8.492, 9.428, 6.074], [9.129, 6.33, 14.791], [1.576, 5.19, 12.226], [3.848, 6.381, 10.089], [7.22, 3.2, 11.112], [5.31, 1.259, 7.171], [0.48, 10.253, 5.515], [3.436, 1.991, 10.227], [3.064, 2.584, 8.738], [1.331, 10.252, 9.946], [5.153, 7.243, 12.332], [2.675, 5.5, 9.372], [3.753, 7.059, 11.567], [9.303, 6.179, 13.035], [1.966, 8.31, 17.969], [2.204, 1.82, 15.096], [1.918, 9.235, 21.7], [7.165, 0.021, 19.828], [7.106, 9.307, 17.96], [8.878, 5.236, 17.898], [8.916, 9.235, 21.698], [3.68, 9.278, 18.174], [1.876, 6.743, 19.368], [3.668, 8.908, 23.513], [3.365, 5.147, 19.777], [1.876, 5.655, 17.623], [0.066, 0.161, 19.819], [1.913, 1.262, 21.498], [3.359, 1.698, 16.627], [0.216, 5.457, 19.793], [8.495, 7.882, 17.297], [5.417, 3.983, 21.698], [7.208, 2.58, 19.333], [8.918, 3.986, 21.702], [8.881, 6.728, 19.313], [3.554, 10.169, 16.263], [3.666, 1.216, 23.453], [0.166, 6.468, 23.463], [3.668, 10.347, 21.982], [10.442, 7.982, 19.243], [7.167, 6.466, 23.458], [1.918, 3.986, 21.697], [8.853, 0.12, 17.783], [7.0, 7.815, 19.37], [3.859, 0.092, 19.762], [5.512, 1.36, 19.411], [0.17, 3.657, 23.512], [7.159, 5.431, 19.949], [5.417, 7.762, 23.088], [0.166, 10.349, 21.983], [0.287, 4.245, 17.519], [7.166, 3.657, 23.514], [2.086, 3.139, 17.646], [0.166, 8.91, 23.512], [8.915, 1.263, 21.502], [0.132, 3.69, 15.686], [3.635, 4.548, 17.815], [4.082, 3.664, 15.875], [4.409, 2.731, 18.462], [8.916, 1.308, 19.402], [0.305, 9.569, 17.882], [8.916, 7.763, 23.089], [8.918, 6.514, 21.504], [3.668, 6.466, 23.46], [5.416, 2.511, 23.088], [5.414, 1.262, 21.502], [0.166, 1.216, 23.455], [7.125, 4.237, 18.232], [7.165, 8.908, 23.513], [3.985, 7.61, 19.368], [5.415, 6.51, 21.505], [5.725, 0.464, 17.67], [8.917, 2.511, 23.088], [1.916, 7.764, 23.092], [1.83, 0.415, 17.765], [5.491, 5.496, 18.056], [0.167, 5.101, 21.989], [5.418, 9.233, 21.696], [3.668, 5.1, 21.987], [7.168, 1.215, 23.459], [8.671, 8.233, 15.314], [7.168, 5.098, 21.987], [1.916, 6.514, 21.508], [1.917, 2.511, 23.084], [7.168, 10.349, 21.985], [3.667, 3.657, 23.512], [4.714, 2.858, 14.365], [4.708, 9.068, 14.257], [1.679, 1.872, 19.44], [7.181, 9.754, 15.751], [5.337, 8.59, 17.186], [1.479, 3.78, 12.951], [1.725, 10.193, 14.548], [5.267, 9.93, 15.704], [10.424, 9.254, 15.828], [6.781, 7.432, 14.453], [7.097, 5.317, 15.095], [7.51, 1.521, 15.648], [9.088, 6.13, 11.285], [7.215, 3.528, 16.442], [10.085, 2.747, 18.697], [1.005, 2.91, 14.372], [5.17, 1.348, 15.239], [5.576, 6.692, 19.59]]}, "structure_after_r2SCAN": {"cell_angstrom": [10.5, 10.5, 29.0], "elements": "Si O O O O Si Si O O O Si O Si O O Si Si O Si Si O O O O O O O Si O O Si O O O O O O O Si O Si Si O O Si O Si O O O O Si O O O O Si O O O Si O O Si O O Si O O Si Si Si O O O O Hf O O Hf Hf O O O O O Hf O O O O O Hf O O O Hf O O O O O O Hf O O Hf Hf Hf O O O O O Hf O O Hf Hf Hf O O Hf O O Hf O O O O Hf Hf O O Hf O Hf O Hf Hf O Hf Hf O Al O Ca O O O Ca Al O O Ca Ca O O O Al O Al", "tags": "111110100100100011010101010011010011110010011010100100100001111001011011112111211211121112121122212211112122121221111112222221212122112222122222111111111111111111", "positions_angstrom": [[7.396, 3.523, 12.629], [9.05, 7.868, 13.028], [2.988, 8.441, 11.305], [8.978, 10.315, 12.559], [6.097, 3.771, 13.539], [1.683, 9.349, 6.209], [9.141, 6.948, 9.905], [3.358, 4.165, 8.805], [4.925, 0.256, 5.967], [8.87, 8.504, 10.485], [9.61, 0.079, 6.394], [5.833, 0.377, 8.434], [3.687, 1.492, 11.723], [0.012, 7.313, 9.086], [5.95, 8.423, 5.638], [5.747, 9.278, 8.704], [8.041, 1.989, 10.281], [0.074, 1.471, 13.596], [7.364, 8.308, 6.482], [6.205, 10.172, 11.324], [2.105, 6.207, 8.053], [8.362, 4.75, 13.053], [8.967, 1.576, 6.216], [8.079, 2.144, 13.274], [4.511, 8.769, 7.758], [5.622, 9.075, 10.264], [7.072, 8.589, 8.065], [4.584, 9.181, 6.164], [9.49, 1.922, 11.066], [2.51, 0.378, 12.144], [1.116, 0.447, 8.514], [5.065, 0.665, 11.799], [8.209, 4.13, 6.906], [3.106, 8.949, 5.486], [0.46, 6.099, 12.916], [2.952, 6.001, 12.512], [7.343, 0.572, 10.616], [6.703, 9.27, 12.549], [8.014, 2.541, 7.138], [8.266, 6.064, 8.806], [9.487, 8.944, 11.911], [0.682, 6.831, 7.681], [0.907, 7.991, 6.603], [0.619, 9.07, 12.097], [5.797, 8.164, 13.366], [1.533, 2.036, 8.499], [9.368, 1.364, 12.59], [8.243, 2.182, 8.71], [1.557, 5.166, 10.525], [2.145, 10.183, 7.521], [6.48, 2.259, 6.73], [1.912, 9.622, 11.285], [10.131, 0.107, 7.951], [10.202, 5.732, 7.025], [3.79, 2.66, 12.77], [7.892, 6.78, 6.312], [8.597, 5.654, 7.256], [3.987, 2.076, 7.539], [8.492, 9.428, 6.074], [9.142, 6.319, 14.734], [1.571, 5.192, 12.187], [3.854, 6.38, 10.053], [7.229, 3.206, 11.04], [5.31, 1.259, 7.171], [0.48, 10.253, 5.515], [3.47, 1.931, 10.18], [3.064, 2.584, 8.738], [1.332, 10.223, 9.927], [5.195, 7.166, 12.232], [2.675, 5.5, 9.372], [3.761, 7.014, 11.541], [9.343, 6.159, 12.99], [1.783, 8.258, 17.695], [2.141, 1.829, 14.918], [1.746, 9.183, 21.428], [7.01, -0.029, 19.566], [6.955, 9.286, 17.746], [8.673, 5.206, 17.623], [8.745, 9.183, 21.427], [3.484, 9.235, 17.911], [1.703, 6.713, 19.112], [3.497, 8.857, 23.241], [3.223, 5.114, 19.532], [1.725, 5.628, 17.37], [-0.116, 0.112, 19.549], [1.742, 1.21, 21.227], [3.289, 1.689, 16.423], [0.05, 5.39, 19.494], [8.484, 7.936, 17.178], [5.245, 3.931, 21.427], [7.049, 2.549, 19.144], [8.746, 3.935, 21.43], [8.726, 6.696, 19.05], [3.444, 10.169, 16.03], [3.495, 1.164, 23.181], [-0.006, 6.416, 23.192], [3.497, 10.296, 21.71], [10.332, 7.921, 19.085], [6.996, 6.415, 23.186], [1.747, 3.935, 21.426], [8.68, 0.176, 17.499], [6.826, 7.765, 19.112], [3.701, 0.051, 19.479], [5.36, 1.326, 19.156], [-0.002, 3.605, 23.24], [7.009, 5.398, 19.694], [5.245, 7.711, 22.817], [-0.005, 10.298, 21.712], [0.136, 4.23, 17.329], [6.994, 3.605, 23.242], [1.951, 3.115, 17.426], [-0.005, 8.859, 23.24], [8.743, 1.211, 21.23], [-0.029, 3.638, 15.51], [3.476, 4.535, 17.57], [4.008, 3.66, 15.691], [4.288, 2.718, 18.238], [8.751, 1.298, 19.147], [0.126, 9.511, 17.681], [8.745, 7.711, 22.818], [8.747, 6.462, 21.233], [3.497, 6.415, 23.189], [5.245, 2.459, 22.816], [5.243, 1.21, 21.231], [-0.005, 1.165, 23.183], [6.934, 4.183, 18.02], [6.994, 8.856, 23.241], [3.81, 7.574, 19.105], [5.243, 6.458, 21.233], [5.63, 0.478, 17.406], [8.746, 2.46, 22.816], [1.745, 7.712, 22.821], [1.668, 0.338, 17.508], [5.34, 5.48, 17.805], [-0.004, 5.05, 21.718], [5.246, 9.181, 21.425], [3.496, 5.049, 21.716], [6.996, 1.164, 23.188], [8.608, 8.235, 15.156], [6.996, 5.047, 21.715], [1.744, 6.462, 21.236], [1.746, 2.46, 22.813], [6.997, 10.298, 21.714], [3.495, 3.606, 23.241], [4.714, 2.885, 14.219], [4.652, 8.978, 14.115], [1.519, 1.796, 19.168], [7.075, 9.695, 15.554], [5.199, 8.597, 16.98], [1.374, 3.756, 12.827], [1.597, 10.183, 14.43], [5.168, 9.943, 15.504], [10.304, 9.291, 15.62], [6.758, 7.347, 14.361], [7.163, 5.264, 15.015], [7.512, 1.429, 15.54], [9.147, 6.101, 11.252], [7.074, 3.416, 16.268], [9.939, 2.726, 18.484], [0.917, 2.889, 14.241], [5.105, 1.33, 15.027], [5.399, 6.657, 19.328]]}, "run_times": ["melt and quench of 2 cells with the learned potential PET-MAD, 64 runs (162 atoms): 1,917 to 4,628 s each on 4 vCPUs (AMD EPYC, Intel Xeon).", "r²SCAN relaxation, 128 runs (162 atoms): 103 to 1,247 s each on 16 vCPUs (AMD EPYC, Intel Xeon).", "HSE06 single point, 4 runs (162 atoms): 404 to 486 s each on 16 vCPUs (AMD EPYC)."]}